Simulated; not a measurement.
{"formula": "SrPuH2Cl8", "space_group": "C2/m", "property": "Bader charges", "method": {"name": "r²SCAN+rVV10, with Bader's analysis of the density", "program": "our DFT code", "known_error": "In our tests on over 100 crystals, our DFT code's and VASP's mean charges of an element differed by 0.01 e in the median, and by about 0.3 e at most, in perchlorates, where our DFT code's match a calculation with all the electrons."}, "notes": ["Sites are numbered by element in the order of the structure's list, and are given only where an element's atoms differ by 0.05 e or more.", "A Bader charge is not an oxidation state: in a salt it's usually smaller, and in an alloy it also counts how the atoms share the space.", "Our own script averages the atoms' charges, and gives any maximum of the density on a bond between two like atoms of a non-metal or metalloid to those atoms.", "The values leave out spin–orbit coupling.", "The remaining notes are on the crystal's structure and ground state.", "A partly filled 5f shell has several states in r²SCAN, and a calculation can end in one that is up to 0.1 eV per atom above the lowest, with another gap and another ranking of the magnetic orders.", "r²SCAN puts the filled 5f levels of plutonium too high and the empty ones too low, so the real gap may be much wider than r²SCAN's, as it was by 1.5 to 2 eV in our tests of three dioxides.", "r²SCAN+rVV10 can choose the wrong magnetic order, or give one to a crystal that really has none."], "caution": "The crystal's structure or ground state is in some doubt; see the notes after the results.", "structure": {"cell": {"a": 10.466, "b": 7.406, "c": 8.364, "beta": 93.69}, "sites": [["Sr", "2a", 0, 0, 0], ["Pu", "2c", 0, 0, 0.5], ["H", "4i", 0.2706, 0, 0.793], ["Cl", "4i", 0.2448, 0, 0.5477], ["Cl", "4i", 0.2835, 0, 0.9531], ["Cl", "8j", 0.0007, 0.2393, 0.7317]], "relaxed_in": "r²SCAN+rVV10", "starting_structure": "a calculated one from the Alexandria database"}, "values": {"mean_charges_e": {"Sr": 1.64, "Pu": 2.26, "H": 0.4, "Cl": -0.59}, "charges_of_unlike_sites_e": {"Cl1": -0.58, "Cl2": -0.45, "Cl3": -0.66}, "mean_basin_volumes_Å3": {"Sr": 19.6, "Pu": 18.0, "H": 3.2, "Cl": 33.5}}, "ground_state": {"method": "r²SCAN+rVV10", "program": "our DFT code", "energy_above_hull_meV_per_atom": 55, "magnetic_order": "ferromagnetic", "kind_of_order_is_decided_in_this_method": false}, "notes_on_the_results": {"notes": ["The basins leave out 4% of the cell, where the density is under 0.001 electrons per bohr³.", "The remaining notes are on the crystal's structure and ground state.", "The crystal's relaxation moved far from the starting structure.", "The crystal's relaxation began in space group P-1 with 12 atoms in the primitive cell, and ended within 0.03 Å of the higher symmetry of space group C2/m.", "The ground state's moments on plutonium are the spins alone, without the orbital moments that spin–orbit coupling brings. The real moments on plutonium, and their order, may be quite different, or they may vanish.", "The magnetic order is undecided, since the lowest states are too close to rank with confidence.", "The gap depends on the order: in r²SCAN+rVV10 and on the same k-points, another state, with opposed spins and no net moment, has a gap that is 0.05 eV wider."]}, "run_times": {"this_property": ["Our DFT code, r²SCAN+rVV10 single point with Bader charges (12 atoms, 144 k-points, spin-polarised): 99 s on 16 vCPUs (Intel Xeon)."]}}